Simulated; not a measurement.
{"formula": "V0.25Mn0.75O2", "space_group": "P4_2/mnm", "property": "random alloy", "of": {"alloy": "V1-xMnxO2", "x": 0.75}, "method": {"name": "r²SCAN+U (U = 1.7 eV on Mn and 1 eV on V) on a special quasirandom cell of 48 atoms, at 0 K and without the entropy of mixing; the gap is HSE06's without spin–orbit coupling, from that cell's highest filled level to its lowest empty one", "program": "The DFT code, and icet 4.0 for the arrangement", "known_error": "In our tests on 44 magnetic insulators of 3d metals, HSE06 missed the measured gap, mostly an edge of absorption, by 0.7 eV on average, and was usually too wide."}, "notes": ["The gap is that of one small arrangement, whose outermost levels may lie on a few atoms, so it can differ in a larger cell.", "HSE06 can hold up the moments of an open d shell, and open a false gap in a compound that is really a metal, or make a real gap far too wide.", "r²SCAN+U can choose the wrong magnetic order for an end member, or give one to a crystal that really has none.", "The cell holds only 4 V atoms, so it is a rough stand-in for a random alloy.", "The distances are means over each shared site's 6 nearest atoms.", "The formation energy is relative to Mn's fitted energy, V's fitted energy and O₂'s fitted energy."], "caution": "Some of these results are doubtful; see the notes after them.", "structure": {"cell": {"a": 4.413, "c": 2.895}, "sites": [[{"V": 0.25, "Mn": 0.75}, "2a", 0, 0, 0], ["O", "4f", 0.3045, 0.3045, 0]], "relaxed_in": "r²SCAN+U", "starting_structure": "one between the relaxed VO2 and MnO2, both begun in the structure of VO2, which is a calculated one from the Materials Project"}, "values": {"band_gap_eV": 1.26, "mixing_energy_meV_per_atom": -8.3, "interaction_parameter_eV_per_shared_site": -0.133, "formation_energy_eV_per_atom": -1.999, "net_spin_moment_μB_per_atom": null, "mean_sizes_of_spin_moments_in_atomic_spheres_μB": {"Mn": 2.55, "V": 0.78}, "density_g_per_cm3": 5.06, "volume_Å3_per_atom": 9.4, "volume_above_vegards_law_percent": 0.1, "mean_nearest_neighbour_distances_Å": {"V–O": 1.91, "Mn–O": 1.89}}, "ground_state": {"method": "r²SCAN+U", "program": "dft", "energy_above_hull_meV_per_atom": 23}, "notes_on_the_results": {"notes": ["Among measured and predicted phases the hull is of MnO2 (P4_2/mnm) and MnV2O6 (C2/m), and lies 31 meV per atom below the end members in this structure, from which the mixing energy is taken.", "The mixing energy takes the end members on the cell's own k-points, and would be −8.3 meV per atom with them on their usual meshes. In our tests on small cells of metals, the k-points left errors of up to 4 meV per atom in the mixing energy.", "The cell's spins were started in the ferrimagnetic order that was found for MnO2, but any on V as they lie in VO2, with its ions' orbitals filled as in the end members. No other start was tried, so a lower state may exist, and a real alloy's spins may be disordered. The mixing energy is taken from each end member's own lowest state, which for VO2 is ferromagnetic.", "The cell's net moment of 0.08 μB per atom doesn't count as a value, since it depends on how this one arrangement shares the atoms between the two directions of spin.", "A U can give moments to a compound with one d electron that really has none, as it does the metal SrVO₃, and VO₂, whose ions really pair. An end member here has similarly small moments, so the alloy's values may share that doubt.", "The structure is the supercell's average, in VO2's symmetry, and the atoms lie up to 0.03 Å from its sites. A learned potential took the relaxation's first steps, and DFT finished it.", "Another structure of this formula, one from the Materials Project in space group P6_3mc, lies 53 meV per atom above the crystal."]}, "run_times": {"this_property": ["r²SCAN+U single point, 31 runs: from 5 s (6 atoms, 300 k-points, light settings) to 48 s (24 atoms, 42 k-points, spin-polarised) on 4 vCPUs (AMD EPYC), summing to 8.8 min.", "r²SCAN+U single point, 69 runs (spin-polarised): from 6 s (24 atoms, 80 k-points, light settings) to 6.1 min (48 atoms, 210 k-points) on 16 vCPUs (AMD EPYC), summing to 30 min.", "r²SCAN+U search for the lowest filling of the orbitals, 3 runs (spin-polarised, light settings): from 15 s (6 atoms, 54 k-points) to 74 s (24 atoms, 18 k-points) on 4 vCPUs (AMD EPYC), summing to 1.9 min.", "r²SCAN+U relaxation, 3 runs (6 atoms): from 10 s (300 k-points, 8 steps) to 14 s (648 k-points, 5 steps) on 4 vCPUs (AMD EPYC), summing to 38 s.", "r²SCAN+U relaxation, 15 runs (spin-polarised): from 14 s (12 atoms, 160 k-points, 6 steps) to 3.0 min (48 atoms, 50 k-points, 6 steps) on 16 vCPUs (AMD EPYC), summing to 10 min.", "r²SCAN+U single point with band energies, 6 runs (spin-polarised): from 9 s (12 atoms, 330 k-points, bands at 34 k-points) to 13 min (48 atoms, 210 k-points, bands at 298 k-points) on 16 vCPUs (AMD EPYC), summing to 26 min.", "r²SCAN+U single point with band energies, 2 runs (spin-polarised): 10 s (6 atoms, 648 k-points, bands at 17 k-points) and 27 s (12 atoms, 330 k-points, bands at 7 k-points) on 4 vCPUs (AMD EPYC).", "The learned potential PET-OMat, first guess at the structure, which DFT may not use (24 atoms): 16 s on 4 vCPUs (AMD EPYC).", "The learned potential PET-OMat, relaxations of the shaken end members, with the choice of their supercell (48 atoms): 40 s on 4 vCPUs (Intel Xeon).", "icet and the learned potential PET-OMat, search for a special quasirandom structure, and its relaxation to start DFT from (48 atoms): 42 s on 4 vCPUs (Intel Xeon).", "HSE06 single point with band energies (48 atoms, 24 k-points, bands at 4 k-points, spin-polarised): 4.3 min on 32 vCPUs (AMD EPYC).", "Together these used 21 vCPU-hours.", "Its runs, timed or not, include those on its pure end members."]}}